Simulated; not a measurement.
{"formula": "Ni7PtSi8", "space_group": "P-1", "property": "core-level shift in X-ray photoemission", "of": {"line": "Ni 2p", "reference": "NiAl, in space group 221"}, "method": {"name": "r²SCAN without spin–orbit coupling, with a core electron lifted to the Fermi level on one atom in a supercell of 32 atoms, and the valence electrons relaxed (ΔSCF). Our own script subtracts the reference crystal's result", "program": "VASP 6.6.1", "known_error": "In our tests on 43 lines of metals it missed the measured shifts by 0.3 eV on average, and Pd's and Pt's in intermetallics were about 0.6 too high."}, "notes": ["The sites of Ni are numbered as the structure lists them, and a value without a site is the mean over its atoms.", "A positive shift is a higher binding energy than the reference's. The initial-state part is from the level's depth in the ground state, and the screening part is positive where the hole is screened less well than in the reference. Satellites, vibrations and surfaces are left out.", "The level's depth is from the crystal's own cell, and the screening part from two runs of the supercell with the same settings, with the hole and without. There the hole's atom is a species of its own, and the others may have softer PAW files.", "The reference was calculated at its measured structure."], "values": {"binding_energy_from_the_fermi_level_eV": 853.55, "binding_energy_shift_eV": 0.75, "initial_state_part_eV": 0.74, "screening_part_eV": 0.01, "binding_energy_from_the_fermi_level_by_site_eV": {"Ni1": 853.61, "Ni2": 853.52, "Ni3": 853.47, "Ni4": 853.51, "Ni5": 853.57, "Ni6": 853.5, "Ni7": 853.65}, "binding_energy_shift_by_site_eV": {"Ni1": 0.81, "Ni2": 0.72, "Ni3": 0.67, "Ni4": 0.71, "Ni5": 0.77, "Ni6": 0.7, "Ni7": 0.85}, "initial_state_part_by_site_eV": {"Ni1": 0.8, "Ni2": 0.7, "Ni3": 0.69, "Ni4": 0.71, "Ni5": 0.74, "Ni6": 0.69, "Ni7": 0.83}, "screening_part_by_site_eV": {"Ni1": 0.01, "Ni2": 0.02, "Ni3": -0.02, "Ni4": 0.0, "Ni5": 0.03, "Ni6": 0.01, "Ni7": 0.02}, "counted_from": "the Fermi level", "reference_counted_from": "the Fermi level"}, "structure": {"cell": {"a": 7.656, "b": 7.673, "c": 8.5, "alpha": 114.29, "beta": 114.22, "gamma": 95.03}, "sites": [["Ni", "2i", 0.0292, 0.3394, 0.3762], ["Ni", "2i", 0.1637, 0.9691, 0.6253], ["Ni", "2i", 0.2244, 0.914, 0.1265], ["Ni", "2i", 0.279, 0.5909, 0.8706], ["Ni", "2i", 0.3424, 0.53, 0.3794], ["Ni", "2i", 0.4132, 0.2199, 0.1277], ["Ni", "2i", 0.4682, 0.1573, 0.6195], ["Pt", "2i", 0.0911, 0.2807, 0.8744], ["Si", "2i", 0.066, 0.6376, 0.386], ["Si", "2i", 0.1123, 0.1903, 0.1305], ["Si", "2i", 0.1407, 0.067, 0.3815], ["Si", "2i", 0.2114, 0.6211, 0.1369], ["Si", "2i", 0.3071, 0.8889, 0.8759], ["Si", "2i", 0.3626, 0.4452, 0.6254], ["Si", "2i", 0.4018, 0.3054, 0.8744], ["Si", "2i", 0.4431, 0.8617, 0.6256]], "relaxed_in": "r²SCAN", "starting_structure": "an ordered model of a disordered alloy, made by putting other elements into a structure from the Materials Project or the Crystallography Open Database and relaxing it with the learned potential PET-OMat"}, "ground_state": {"method": "r²SCAN", "program": "our DFT code", "energy_above_hull_meV_per_atom": 6, "magnetic_order": "none"}, "run_times": {"this_property": ["VASP, r²SCAN ground state with its core levels, 2 runs: 33 s (2 atoms, 8,788 k-points) and 79 min (32 atoms, 294 k-points) on 16 vCPUs (Intel Xeon).", "VASP, r²SCAN ΔSCF core-level binding energy from a ground state and a core-hole run, 8 runs (32 atoms, 4×4×4 k-mesh): 3.7 to 18 min each on 16 vCPUs, summing to 84 min.", "Together these used 44 vCPU-hours.", "Its runs, timed or not, include those on its reference."]}}